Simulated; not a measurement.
{"formula": "Sr4MnTi3O12", "space_group": "Im-3m", "property": "band gap", "method": {"name": "HSE06, without phonons or spin–orbit coupling", "program": "dft", "known_error": "In our tests on 44 magnetic insulators of 3d metals, HSE06 missed the measured gap, mostly an edge of absorption, by 0.7 eV on average, and was usually too wide."}, "notes": ["Excitations within a partly filled d shell can absorb light far below this gap.", "The remaining notes are on the crystal's structure and ground state.", "r²SCAN+U can choose the wrong magnetic order, or give one to a crystal that really has none."], "values": {"band_gap_eV": 3.04, "gap_type": null, "least_direct_gap_eV": null, "sizes_of_the_largest_moments_within_atomic_spheres_μB": {"Mn": 2.6}}, "structure": {"cell": {"a": 7.763}, "sites": [["Sr", "8c", 0.25, 0.25, 0.25], ["Mn", "2a", 0, 0, 0], ["Ti", "6b", 0, 0.5, 0.5], ["O", "12d", 0.25, 0, 0.5], ["O", "12e", 0.2462, 0, 0]], "relaxed_in": "r²SCAN+U (U = 1.7 eV on Mn and 1.4 eV on Ti)", "starting_structure": "a calculated one from the Alexandria database"}, "ground_state": {"method": "r²SCAN+U", "program": "dft", "energy_above_hull_meV_per_atom": 3, "band_gap_eV": 1.95, "magnetic_order": "antiferromagnetic"}, "notes_on_the_results": {"notes": ["Whether the gap is direct is left open, since the calculated cell, of 40 atoms, is nearly 8 copies of a smaller one, whose bands it folds together."]}, "run_times": {"this_property": ["HSE06 single point with band energies, 2 runs (40 atoms, 18 k-points, spin-polarised): 48 s (bands at 1 k-point) and 49 s (bands at 4 k-points) on 32 vCPUs (AMD EPYC)."]}}